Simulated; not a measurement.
{"formula": "RbCoZnH6", "space_group": "P312", "property": "spin–orbit splittings at the band edges", "method": {"name": "r²SCAN with spin–orbit coupling", "program": "dft", "known_error": "In our tests on 11 semiconductors with no atom heavier than tellurium, r²SCAN's split-off energies were typically 5% under the measured ones (in Carrier and Wei, arXiv:cond-mat/0403409), while its gaps are usually too narrow, and its spin splittings have had only one test against measurement (Sakano et al., arXiv:1205.3005)."}, "notes": ["The bands, and so the gap, were made self-consistent with spin–orbit coupling, with no atom moved.", "Coordinates of k are in the reciprocal axes of the conventional cell.", "The remaining notes are on the crystal's structure and ground state.", "The gap in r²SCAN is typically 20 to 30% too narrow, by our tests."], "structure": {"cell": {"a": 4.454, "c": 5.958}, "sites": [["Rb", "1a", 0, 0, 0], ["Co", "1d", "1/3", "2/3", 0.5], ["Zn", "1f", "2/3", "1/3", 0.5], ["H", "6l", 0.0517, 0.4, 0.3439]], "relaxed_in": "r²SCAN", "starting_structure": "a calculated one from the Alexandria database"}, "values": {"r²SCAN_gap_without_the_coupling_eV": 2.13, "r²SCAN_gap_with_the_coupling_eV": 2.11, "valence_top_at": "near k = (0, 0, 0.29)", "conduction_bottom_at": "near k = (0.33, 0.33, 0.37)", "valence_spin_splitting_meV": 38, "conduction_spin_splitting_meV": 2}, "ground_state": {"method": "r²SCAN", "program": "dft", "energy_above_hull_meV_per_atom": 0, "magnetic_order": "none"}, "notes_on_the_results": {"notes": ["Without the coupling, neither edge is a threefold level that lies clear of the other bands, so no split-off energy is given.", "Spins at the valence edge: the band's two branches lie 38 meV apart, with their spins along [0 0 1]. The edge is a valley away from the k-points at which time reversal makes them meet, so it has no linear coefficient. Of such points the band comes nearest to the edge at A, 37 meV lower, near which its branches part by 2αk, with α of 0.27 eV Å along [0 0 1] and 0.11 across it.", "Spins at the conduction edge: the band's two branches lie 2.1 meV apart. The edge is a valley away from the k-points at which time reversal makes them meet, so it has no linear coefficient."]}, "run_times": {"this_property": ["r²SCAN+SOC single point with band energies (9 atoms, 81 k-points, with a search for the band edges over many further k-points): 17 s on 16 vCPUs (Intel Xeon)."]}}